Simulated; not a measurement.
{"formula": "Mn2FeS4", "space_group": "Imma", "property": "Bader charges", "method": {"name": "r²SCAN, with Bader's analysis of the density", "program": "our DFT code", "known_error": "In our tests on over 100 crystals, our DFT code's and VASP's mean charges of an element differed by 0.01 e in the median, and by about 0.3 e at most, in perchlorates, where our DFT code's match a calculation with all the electrons."}, "notes": ["Sites are numbered by element in the order of the structure's list, and are given only where an element's atoms differ by 0.05 e or more.", "A Bader charge is not an oxidation state: in a salt it's usually smaller, and in an alloy it also counts how the atoms share the space.", "Our own script averages the atoms' charges, and gives any maximum of the density on a bond between two like atoms of a non-metal or metalloid to those atoms.", "Electrons between the atoms, as in an electride, count as an atom's unless the density has a maximum there.", "The remaining notes are on the crystal's structure and ground state.", "Without a U, r²SCAN can turn an insulating sulfide or selenide with moments into a metal, as r²SCAN did GaV₄S₈ in our tests, though most such metals had no gap in HSE06 either.", "r²SCAN can give a metal moments that are too large, or that the real one lacks, and can choose the wrong order."], "values": {"mean_charges_e": {"Mn": 1.3, "Fe": 1.31, "S": -0.98}, "charges_of_unlike_sites_e": {"Mn1": 1.36, "Mn2": 1.24}, "mean_basin_volumes_Å3": {"Mn": 11.8, "Fe": 10.0, "S": 24.1}}, "structure": {"cell": {"a": 7.268, "b": 7.142, "c": 10.011}, "sites": [["Mn", "4c", 0.25, 0.25, 0.25], ["Mn", "4e", 0, 0.25, 0.6182], ["Fe", "4a", 0, 0, 0], ["S", "8h", 0, 0.015, 0.2414], ["S", "8i", 0.2318, 0.25, 0.0093]], "relaxed_in": "r²SCAN", "starting_structure": "a calculated one from the Alexandria database"}, "ground_state": {"method": "r²SCAN", "program": "our DFT code", "energy_above_hull_meV_per_atom": 63, "magnetic_order": "ferrimagnetic"}, "notes_on_the_results": {"notes": ["The remaining notes are on the crystal's structure and ground state.", "The crystal lies 63 meV per atom above another structure of this formula, one built by analogy in space group Fd-3m."]}, "run_times": {"this_property": ["Our DFT code, r²SCAN single point with Bader charges (14 atoms, 7×7×7 k-mesh, spin-polarised): 87 s on 16 vCPUs (Intel Xeon)."]}}